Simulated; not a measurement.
{"formula": "NaBaZrF7", "space_group": "Pnma", "property": "refractive index and optical absorption", "method": {"name": "r²SCAN by independent particles, moved to HSE06's gap, without excitons, local fields, phonons or spin–orbit coupling", "program": "dft", "known_error": "In our tests on 54 crystals with direct gaps over 1.2 eV, it missed the refractive index measured below the gap by 3% on average, while Abbe numbers were about a quarter too high, and absorption near the edge was often only half the measured."}, "notes": ["The onsets rest on HSE06's gap, which is too narrow in such halides, and leave out excitons, which lower a real edge and so take back part of that error. In our tests on five, that gap lay from 1.5 eV under the measured edge of absorption to 0.3 above it.", "Coordinates of k are in the reciprocal axes of the conventional cell.", "The remaining notes are on the crystal's structure and ground state.", "The gap of a halide in r²SCAN is typically 25 to 35% too narrow, by our tests."], "values": {"refractive_index_at_long_wavelengths": 1.52, "electronic_permittivity": 2.31, "refractive_index_at_589_nm": 1.53, "refractive_index_at_589_nm_by_polarisation": {"along a": 1.53, "along b": 1.54, "along c": 1.52}, "birefringence_at_long_wavelengths": 0.026, "birefringence_at_589_nm": 0.027, "abbe_number": 89, "onset_of_direct_absorption_at_1_per_μm_eV": 8.71, "onset_above_band_gap_eV": 0.14, "onset_of_direct_absorption_at_10_per_μm_eV": 9.39, "direct_absorption_at_589_nm_per_μm": 0, "efficiency_of_an_ideal_solar_cell_0.5_μm_thick_by_direct_absorption_percent": 0.0}, "structure": {"cell": {"a": 9.064, "b": 5.539, "c": 11.132}, "sites": [["Na", "4c", 0.136, 0.25, 0.0543], ["Ba", "4c", 0.0278, 0.25, 0.6728], ["Zr", "4c", 0.2517, 0.25, 0.3596], ["F", "4c", 0.0203, 0.25, 0.3293], ["F", "8d", 0.0745, 0.5176, 0.8879], ["F", "8d", 0.1703, 0.0088, 0.4839], ["F", "8d", 0.2222, 0.0033, 0.2235]], "relaxed_in": "r²SCAN", "starting_structure": "a measured one from the Crystallography Open Database"}, "ground_state": {"method": "r²SCAN", "program": "dft", "energy_above_hull_meV_per_atom": 0, "magnetic_order": "none"}, "notes_on_the_results": {"notes": ["Every transition is moved up by 1.57 eV, which makes the least direct gap 8.61 eV, as in HSE06. The band gap in HSE06 is 8.56 eV, and without phonons nothing is absorbed between the two.", "The transition across r²SCAN's least direct gap, at a point near k = (0.12, 0, 0), is weak: its Kane energy 2|p|²/m is 0.01 eV, as a mean over polarisations (0.02 along a, 0.00 along b and 0.02 along c). That is summed over the 3 transitions within about 0.03 eV of the lowest. The first transition at that point whose mean Kane energy is 1 eV or more lies 0.90 eV higher.", "Some polarisation reaches 1 per μm at 8.66 eV, and at 8.85 eV all of them do, a spread of 0.19 eV. By axis, it is first reached at 8.66 eV along a, 8.85 eV along b and 8.74 eV along c.", "Up to 16 eV, the mean ε₂, smoothed by 0.1 eV, has peaks of 1.6 at 10.1 eV and 3.8 at 12.2 eV."]}, "run_times": {"this_property": ["HSE06 single point with band energies (40 atoms, 8 k-points, bands at 7 k-points): 37 s on 16 vCPUs (AMD EPYC).", "r²SCAN single point with independent-particle optics (40 atoms, 45 k-points, 336 bands, k·p interpolation between the k-points): 71 s on 16 vCPUs (AMD EPYC).", "r²SCAN single point with independent-particle optics (40 atoms, 45 k-points, 1 k-point for the optics, 129 empty bands): 28 s on 16 vCPUs (AMD EPYC).", "Together these used 36 vCPU-minutes."]}}